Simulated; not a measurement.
{"formula": "Ba2CuAuN", "space_group": "P2_1/m", "property": "relaxed structure and formation energy", "method": {"name": "r²SCAN+rVV10", "program": "dft"}, "notes": ["A learned potential took the relaxation's first steps, and DFT finished it. No distortion of lower symmetry was looked for, except any that an order of spins or orbitals brings, so the crystal may be unstable against one.", "The values with spin–orbit coupling rest on a further run, with no atom moved. All the others leave it out.", "The hull is built from a list of measured and predicted phases of these elements, in the same method. Most of those were relaxed by a learned potential and then loosely by DFT, which in a few left the potential's cell as it was.", "In our tests the cohesive energies of 22 transition metals missed by 0.4 eV per atom on average, and a compound carries its elements' errors in proportion.", "The states at the Fermi level are averaged over about 0.1 eV.", "A label such as Ba1 counts that element's sites, in the structure's order.", "The formation energy is relative to bcc Ba, fcc Cu, fcc Au and N₂ molecules.", "Our list of phases has no other structure of this formula, so none was compared."], "values": {"formation_energy_eV_per_atom": -0.541, "energy_above_hull_meV_per_atom": 74, "cohesive_energy_eV_per_atom": 3.98, "band_gap_eV": 0.0, "states_at_fermi_level_per_eV_per_atom": 0.27, "unenhanced_sommerfeld_coefficient_mJ_per_K2_per_mol_of_atoms": 0.64, "density_g_per_cm3": 7.27, "volume_Å3_per_atom": 25.09, "magnetic_order": "none", "formation_energy_with_spin_orbit_eV_per_atom": -0.54, "band_gap_with_spin_orbit_eV": 0.0, "states_at_fermi_level_with_spin_orbit_per_eV_per_atom": 0.29, "dimensions_of_bonding": 3, "is_polar": false, "nearest_neighbours_Å": {"Cu–N": 1.85, "Cu–Au": 2.53, "Ba–N": 2.58}, "neighbours": {"Ba1": "2 N at 2.83 Å (98° apart), 3 Cu (2 at 3.27 and 1 at 3.48 Å) and 4 Au (1 at 3.32, 2 at 3.48 and 1 at 3.59 Å)", "Ba2": "3 N (1 at 2.58 and 2 at 2.88 Å), 3 Cu (2 at 3.37 and 1 at 3.41 Å) and 3 Au (2 at 3.55 and 1 at 3.63 Å)", "Cu": "1 N at 1.85 Å, 2 Au at 2.53 Å and 6 Ba at 3.27 to 3.48 Å", "Au": "2 Cu at 2.53 Å (114° apart) and 7 Ba at 3.32 to 3.63 Å", "N": "1 Cu at 1.85 Å and 5 Ba (1 at 2.58, 2 at 2.83 and 2 at 2.88 Å) [NCuBa₅ octahedron, uneven bonds, angles 83 to 98°]"}, "shortest_distances_of_other_pairs_Å": {"Ba–Ba": 3.78}, "lowest_mixture_of_other_formulas": [{"formula": "BaCuN", "space_group": "C2/c", "share_of_atoms": 0.6, "formation_energy_eV_per_atom": -0.521, "structure_is_from": "the Materials Project"}, {"formula": "BaAu", "space_group": "Pnma", "share_of_atoms": 0.4, "formation_energy_eV_per_atom": -0.756, "structure_is_from": "the Materials Project"}], "energy_above_that_mixture_meV_per_atom": 74}, "structure": {"cell": {"a": 6.828, "b": 4.261, "c": 9.123, "beta": 109.03}, "sites": [["Ba", "2e", 0.1836, 0.25, 0.3721], ["Ba", "2e", 0.2185, 0.25, 0.9669], ["Cu", "2e", 0.5366, 0.25, 0.7464], ["Au", "2e", 0.6761, 0.25, 0.3096], ["N", "2e", 0.822, 0.25, 0.8333]], "relaxed_in": "r²SCAN+rVV10", "before_relaxation": {"source": "a calculated one from the Alexandria database", "space_group": "P2_1/m", "cell": {"a": 7.022, "b": 4.305, "c": 9.325, "beta": 109.29}, "sites": [["Ba", "2e", 0.189, 0.25, 0.3744], ["Ba", "2e", 0.2147, 0.25, 0.9662], ["Cu", "2e", 0.5405, 0.25, 0.7481], ["Au", "2e", 0.678, 0.25, 0.3062], ["N", "2e", 0.8213, 0.25, 0.8315]]}}, "notes_on_the_results": {"notes": ["Through its 2 N, Ba1 shares an edge with 1 Ba, and corners with 6 Ba (Ba–N–Ba 96 to 174°). Through its 3 N, Ba2 shares edges with 3 Ba, and corners with 6 Ba (Ba–N–Ba 96 to 174°). That count leaves out Cu and Au.", "No lower state came from starting with parallel spins.", "Its electrons could fill whole bands, but these overlap the next by at least 1.46 eV."], "on_the_method": {"known_error": "On compounds with a large volume per atom in our tests, it missed measured formation enthalpies by 0.06 eV per atom and volumes by 1.7% on average. Its competing phases and elements may have used any of our builds. Put on one zero, their energies agreed within 0.13 meV per atom in nine of ten, but about one magnetic run in fifty ended in another state."}}, "run_times": {"relaxation_and_ground_state": ["The learned potential PET-MAD, first guess at the structure, which DFT may not use (10 atoms): 10 s on 4 vCPUs (AMD EPYC).", "r²SCAN+rVV10 single point, 2 runs (10 atoms): 16 s (120 k-points, light settings) and 17 s (36 k-points, spin-polarised) on 4 vCPUs (Intel Xeon).", "r²SCAN+rVV10 single point, 3 runs (10 atoms): from 10 s (120 k-points, spin-polarised, light settings) to 19 s (360 k-points) on 16 vCPUs (Intel Xeon), summing to 40 s.", "r²SCAN+rVV10 relaxation (10 atoms, 144 k-points, 7 steps): 22 s on 16 vCPUs (Intel Xeon).", "r²SCAN+rVV10 single point with band energies (10 atoms, 180 k-points, bands at 272 k-points): 18 s on 16 vCPUs (Intel Xeon).", "r²SCAN+rVV10 single point with density of states (10 atoms, 80 k-points, 640-point k-mesh for the density of states): 14 s on 16 vCPUs (Intel Xeon).", "r²SCAN+rVV10+SOC single point with density of states (10 atoms, 80 k-points, 640-point k-mesh for the density of states): 2.2 min on 16 vCPUs (Intel Xeon).", "Together these used 64 vCPU-minutes."]}}